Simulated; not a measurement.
{"formula": "Nb6WFe", "space_group": "I4/mmm", "property": "magnetocrystalline anisotropy and orbital moments", "method": {"name": "r²SCAN with spin–orbit coupling, in the projected form, by second variation, summed by tetrahedra", "program": "dft", "known_error": "On 20 ferromagnetic metals in our tests, given their measured structures and orders, it had the measured easy direction for 16 and the anisotropy constant within a factor of two for 10, but another order can reverse its sign. r²SCAN has no unique form for spins that can tilt. On 60 random magnets with small cells, in the DFT code but with smearing, older PAW data and coarser k-meshes, the spin–orbit part in its multicollinear form, which we trust less, differed from the projected form's by a median of 21%, and had the other sign for 6. In the projected form, second variation came within 10% of self-consistent runs for 56 of the 58 of those that had both."}, "notes": ["With so heavy an element, second variation can be a third off a self-consistent result.", "The anisotropy is for 0 K, and includes the dipolar energy. We haven't tested the orbital moments against measurements.", "An element's sites are numbered as they come in the structure.", "The remaining notes are on the crystal's structure and ground state.", "r²SCAN puts the magnetic metals Cr, Fe and Co too low in energy beside many of their compounds, so one that has been made can seem unstable, most of all where that element is among its competing phases.", "r²SCAN can give a metal moments that are too large, or that the real one lacks, and can choose the wrong order."], "values": {"anisotropy_constant_MJ_per_m3": -2.09, "anisotropy_energy_meV_per_magnetic_atom": -1.8, "easy_plane_at_right_angles_to": "c", "direction_is_clear_of_the_k_point_error": true, "orbital_moments_μB": {"spins along c": {"Nb1": -0.004, "Nb2": -0.019, "W": -0.01, "Fe": 0.056}, "spins along a": {"Nb1": 0.0, "Nb2": -0.019, "W": -0.007, "Fe": 0.054}}}, "structure": {"cell": {"a": 4.555, "c": 13.08}, "sites": [["Nb", "4e", 0, 0, 0.2481], ["Nb", "8g", 0, 0.5, 0.1201], ["W", "2a", 0, 0, 0], ["Fe", "2b", 0, 0, 0.5]], "relaxed_in": "r²SCAN", "starting_structure": "a calculated one from the Alexandria database"}, "ground_state": {"method": "r²SCAN", "program": "dft", "energy_above_hull_meV_per_atom": 56, "magnetic_order": "antiferromagnetic"}, "notes_on_the_results": {"notes": ["In the calculated order, spins are parallel out to 6.44 Å, and opposed in all of the Fe–Fe pairs at 7.29 Å and in none at 9.11 Å. The real crystal's pattern can be another.", "Spin–orbit coupling is added to the collinear state by second variation. In r²SCAN the spin moments within atomic spheres are Nb2 ±0.20, W ±0.08, Fe ±2.28 μB.", "The spins lie in the plane at right angles to c. Along c they cost 1.77 meV per magnetic atom more, so K = −2.09 MJ/m³, to within about 0.05 from the k-points and how they are summed.", "In meV per magnetic atom, the energy along a less that along c is made of −1.72 from spin–orbit coupling in second variation with smearing, −0.04 from removing the smearing and −0.01 from the dipolar fields between the atoms (without a sample's shape). Half the change in each element's spin–orbit energy is Nb +0.34, W −1.75, Fe −0.12. That splits what two elements cause together equally between them, and would add up to the first part if second order were exact.", "Orbital moments are means over a site's atoms, projected on orthogonalised (Löwdin) atomic orbitals, in second variation, and positive where parallel to the atom's spin.", "The dipolar part is summed over the spin density of the run without spin–orbit coupling. It leaves out each atom's field on itself, taking an atom to be all the points that lie nearest to it.", "In its projected form, r²SCAN sees the spin density only along the direction that is being tested, so a tilt of the spins away from that direction has no exchange field.", "The finest k-mesh has 1,024 points. The directions' energies are summed on it by tetrahedra, which have no smearing but converge more slowly with the k-mesh. The density, the spin and orbital moments and the elements' shares have a Gaussian smearing of 0.1 eV. The PAW data and the cutoff, of 561 eV, are the defaults of the DFT code."]}, "run_times": {"this_property": ["r²SCAN single point (16 atoms, 128 k-points, spin-polarised): 95 s on 4 vCPUs (Intel Xeon).", "NumPy and SciPy, dipolar sum over the spin density: 25 s on 4 vCPUs (Intel Xeon).", "r²SCAN single point with force-theorem magnetic anisotropy, continued from the converged state, 2 runs (16 atoms, 128 k-points, spin-polarised): 3.6 min and 12 min (1,024-point k-mesh for the non-self-consistent bands) on 4 vCPUs (Intel Xeon).", "Together these used 70 vCPU-minutes."]}}